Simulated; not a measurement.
{"formula": "MgGa2TeO6", "space_group": "C2/c", "property": "electronic permittivity and Born charges", "method": {"name": "HSE06 perturbation theory, with the ions held, on the structure from r²SCAN", "program": "dft", "known_error": "In our tests of HSE06 on 19 crystals without moments, the electronic permittivity was typically 2% from the measured one, and at worst 35% too low."}, "notes": ["The indices and the reflectance, at normal incidence, hold well below the gap and above the vibrations, and the polarisability is by Clausius and Mossotti's relation. A single permittivity is a mean over directions, and the single index and the reflectance follow from the mean electronic permittivity. The principal indices are listed lowest first, and the birefringence is their spread.", "Tensors have x along a and y in the plane of a and b, and a Born tensor is that of the atom at its site's listed position, with a row for each direction of the field. An element's sites are numbered in the structure's order.", "The structure's stability wasn't tested in HSE06.", "The values leave out spin–orbit coupling.", "The remaining notes are on the crystal's structure and ground state.", "The gap in r²SCAN is typically 20 to 30% too narrow, by our tests."], "values": {"electronic_permittivity": 3.88, "refractive_index": 1.97, "principal_refractive_indices": [1.895, 2.001, 2.013], "birefringence": 0.118, "reflectance_below_the_gap": 0.107, "electronic_polarisability_Å3_per_formula_unit": 14.0, "electronic_permittivity_tensor": [[4.02, 0, -0.02], [0, 3.59, 0], [-0.02, 0, 4.03]], "born_charges_e": [{"site": "Mg", "mean": 2.15, "tensor": [[1.72, 0, -0.1], [0, 2.42, 0], [-0.24, 0, 2.31]]}, {"site": "Ga", "mean": 3.04, "tensor": [[3.27, -0.1, 0.15], [-0.43, 2.71, -0.17], [0.16, 0.38, 3.13]]}, {"site": "Te", "mean": 4.83, "tensor": [[4.77, 0, -0.14], [0, 4.05, 0], [0.05, 0, 5.67]]}, {"site": "O1", "mean": -2.15, "tensor": [[-2.66, 0.88, 0.07], [0.58, -2.17, -0.17], [0.09, -0.4, -1.62]]}, {"site": "O2", "mean": -2.12, "tensor": [[-1.61, -0.05, -0.78], [-0.22, -1.71, -0.08], [-0.73, 0.18, -3.04]]}, {"site": "O3", "mean": -2.25, "tensor": [[-2.25, -0.3, 0.68], [-0.28, -2.06, -0.1], [0.58, -0.01, -2.45]]}]}, "structure": {"cell": {"a": 10.369, "b": 8.609, "c": 5.509, "beta": 103.03}, "sites": [["Mg", "4e", 0, 0.0926, 0.25], ["Ga", "8f", 0.2126, 0.4009, 0.2628], ["Te", "4e", 0, 0.7174, 0.25], ["O", "8f", 0.0994, 0.1075, 0.6406], ["O", "8f", 0.1173, 0.2358, 0.1021], ["O", "8f", 0.1658, 0.4303, 0.559]], "relaxed_in": "r²SCAN", "starting_structure": "a calculated one from the Alexandria database"}, "ground_state": {"method": "r²SCAN", "program": "dft", "energy_above_hull_meV_per_atom": 57, "magnetic_order": "none"}, "run_times": {"this_property": ["HSE06 single point (20 atoms, 12 k-points): 12 s on 16 vCPUs (Intel Xeon).", "HSE06 DFPT permittivity and Born charges with their ground state (20 atoms, 12 k-points, further k-points of its own for the field's response): 2.7 min on 16 vCPUs (Intel Xeon).", "Together these used 46 vCPU-minutes."]}}